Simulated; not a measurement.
{"material": "amorphous SiO₂/largely crystalline HfO₂ with an oxide layer of 75% Te and 25% Ga", "family": "dipole layers between amorphous silica and largely crystalline hafnia", "design": {"dopant": "Ga", "codopant": "Te", "share": 75}, "added_cations_1e14_per_cm2": {"Ga": 1.81, "Te": 5.44}, "method": "Learned potentials made this structure. NEP89 quenched the two films, and PET-MAD relaxed them, and then, with every mass set to 25 u, melted the middle of the stack at 5000 K, held it at 3200 K for 4.5 ps, cooled it to 1400 K in 9 ps and then to 100 K, and relaxed it. r²SCAN at 500 eV (PAW, Γ point, dipole correction) then relaxed it for up to 12 steps, towards 0.12 eV/Å. Atoms tagged 0 stayed where the potentials put them, and those tagged 2 moved as one body. The undoped stacks' and crystalline oxides' values were calculated beforehand in the DFT code, with the same PAW files. A threshold shift is the vacuum step of a blank, which is the same stack with a layer of HfO₂, less this stack's.", "check_against_measurements": "This method missed its check: for six elements, differences between mean shifts were 0.32 V off, where 0.25 was allowed and predicting no change gives 0.44. That supports a large change's direction, and not its size. The other quantities are unchecked. No measured shift was compared for Ga. No measured shift was compared for Te.", "limits": "There is no silicon channel, gate metal or fixed charge, and the layer was put at the interface by hand. The potentials have no explicit long-range electrostatics. PET-MAD's energies favour large dipoles more than r²SCAN's do, so it probably exaggerates differences between layers. The slab's free faces can set its gap. The melt's height is fixed by an assumed volume for each oxide, which the added thickness mostly repeats.", "note": "This is one small glass. Its step scatters from glass to glass by 0.6 to 1.2 V, depending on the layer, so only the mean of many is a prediction. A state's shares are as the DFT code divides it among the atoms, and another division would give other shares.", "zero_of_the_shifts": "The blank only adds HfO₂ to HfO₂, which should shift nothing, yet its vacuum step lies 0.26 ± 0.05 V from that of the stack with no layer, for an unknown cause. So the zero of these shifts is unsure by about that much, and those from the blank were mostly more negative than the measured ones.", "threshold_shift_of_all_cells_V": {"mean": -0.64, "standard_error": 0.068, "cells": 127, "mean_from_the_stack_with_no_layer": -0.374}, "r2SCAN": {"vacuum_step_hafnia_less_silica_eV": 0.96, "slab_gap_eV": 3.136, "highest_filled_state_shares": {"Si": 0.0, "O": 0.95, "Hf": 0.04, "Te": 0.0, "Ga": 0.0}, "lowest_empty_state_shares": {"Si": 0.27, "O": 0.66, "Hf": 0.0, "Te": 0.07, "Ga": 0.0}, "threshold_shift_V": -2.356, "largest_force_left_eV_per_angstrom": 0.063, "dopants": {"Ga": {"effective_coordination_number": 3.96, "oxygen_bond_angstrom": 1.86, "share_of_its_oxygens_on_Si": 0.12, "share_of_its_oxygens_on_Hf": 0.25}, "Te": {"effective_coordination_number": 3.04, "oxygen_bond_angstrom": 1.898, "share_of_its_oxygens_on_Si": 0.33, "share_of_its_oxygens_on_Hf": 0.33}}, "Si_O_Si_bridges": 42, "oxygens_on_one_Si": 11, "O_O_bonds": 0}, "structure_from_the_learned_potentials": {"cell_angstrom": [10.5, 10.5, 30.0], "elements": "Si O O Si O O O O O O O O O O Si O O O O Si O Si O Si O O O Si O O Si O Si Si O O O O O Si O O Si Si Si Si Si O O O O O O Si Si O O O Si Si Si Si O O O O O O Si Si O O O O Hf O O Hf Hf O O Hf O O O O O Hf Hf O O Hf Hf O O Hf O O O O O Hf O O O Hf Hf Hf O O Hf O O O Hf O O O O O O O O Hf O Hf Hf Hf Hf O O O O O O O O Hf Hf Hf Hf O O O Te O O O O O O O Te Ga Te Ga Te Te Te O O O O O O O O", "tags": "10011111001101001000000010101101100110010001010000011001001111001111100122122122222111111222112121112121222112121222112211221121211122121222111111111111111111111111111", "positions_angstrom": [[5.15, 5.943, 9.975], [6.033, 1.217, 6.496], [3.886, 8.082, 8.812], [2.806, 5.406, 12.049], [5.298, 1.58, 14.882], [9.833, 3.353, 14.285], [9.911, 7.96, 10.652], [7.216, 2.962, 13.84], [4.447, 2.524, 8.223], [1.002, 2.716, 5.459], [2.57, 3.799, 12.141], [7.321, 1.289, 10.578], [8.086, 0.843, 8.182], [1.687, 7.71, 9.99], [3.244, 1.565, 8.752], [6.092, 9.52, 8.028], [1.35, 6.149, 11.877], [9.304, 9.105, 8.231], [6.905, 5.936, 6.225], [1.547, 9.244, 6.063], [5.449, 5.414, 8.475], [9.769, 4.477, 8.692], [0.288, 3.91, 7.592], [2.596, 6.413, 6.186], [7.772, 9.199, 10.416], [10.462, 9.365, 5.784], [9.738, 0.356, 10.074], [6.982, 0.121, 7.198], [3.55, 6.01, 13.361], [4.861, 2.601, 12.465], [2.14, 1.703, 6.074], [5.095, 4.294, 14.555], [3.952, 5.45, 14.87], [4.805, 9.402, 8.999], [7.857, 9.764, 6.13], [9.117, 3.067, 9.378], [6.283, 6.535, 10.81], [8.753, 5.523, 8.002], [1.642, 5.239, 5.588], [3.32, 2.364, 11.927], [5.622, 3.816, 6.324], [9.032, 7.354, 6.167], [8.516, 5.862, 6.438], [8.609, 1.498, 9.57], [4.952, 2.414, 6.672], [2.586, 4.213, 16.931], [9.152, 8.893, 6.596], [4.192, 6.049, 6.167], [2.104, 0.169, 5.522], [2.278, 7.878, 5.481], [9.487, 4.816, 5.577], [3.086, 1.933, 10.351], [2.519, 0.146, 15.552], [5.515, 5.344, 6.839], [2.284, 7.912, 8.563], [5.299, 9.788, 10.493], [2.138, 6.531, 7.741], [2.01, 1.713, 7.71], [9.267, 9.268, 9.837], [8.347, 4.071, 14.192], [0.534, 6.752, 10.596], [5.587, 2.869, 13.924], [3.814, 0.082, 8.59], [1.738, 9.137, 7.667], [10.492, 5.43, 9.82], [4.222, 9.195, 13.781], [3.727, 5.601, 10.652], [2.683, 1.232, 12.923], [6.759, 10.299, 11.059], [0.465, 4.179, 6.002], [3.65, 2.209, 5.725], [8.282, 5.117, 12.94], [7.191, 10.09, 24.474], [1.943, 3.079, 24.492], [7.27, 8.278, 20.378], [1.944, 10.084, 24.48], [4.387, 6.576, 24.541], [2.112, 8.318, 20.441], [5.816, 3.08, 23.0], [9.631, 3.083, 24.538], [7.191, 3.087, 24.468], [0.571, 10.085, 23.008], [9.632, 6.587, 24.532], [3.272, 6.676, 20.086], [8.5, 3.197, 20.373], [8.525, 6.535, 20.574], [5.467, 5.127, 18.888], [4.85, 2.928, 18.904], [7.132, 4.947, 20.398], [1.943, 6.587, 24.49], [4.387, 3.074, 24.536], [0.573, 3.086, 23.017], [1.938, 4.906, 20.282], [8.138, 4.827, 15.584], [9.956, 4.834, 22.722], [4.759, 10.074, 19.084], [1.979, 8.332, 22.528], [5.667, 8.151, 18.89], [6.01, 10.03, 20.802], [3.257, 3.357, 20.183], [7.228, 8.334, 22.523], [9.985, 2.884, 19.07], [9.954, 8.336, 22.716], [0.8, 6.58, 20.908], [1.982, 4.837, 22.535], [8.486, 8.335, 24.105], [3.235, 1.327, 24.113], [7.454, 1.298, 20.414], [3.595, 1.264, 18.91], [7.229, 4.842, 22.519], [2.21, 1.381, 20.376], [4.386, 10.077, 24.538], [9.964, 6.804, 16.967], [9.632, 10.085, 24.531], [8.482, 1.334, 24.102], [7.226, 1.335, 22.516], [3.846, 3.296, 17.195], [6.084, 6.596, 20.978], [9.955, 1.338, 22.718], [4.7, 1.328, 22.717], [3.299, 9.948, 20.539], [0.176, 9.862, 17.158], [4.705, 4.831, 22.725], [3.235, 8.326, 24.114], [6.007, 3.124, 20.778], [4.247, 6.771, 18.278], [8.483, 4.834, 24.105], [9.855, 6.678, 19.073], [5.817, 10.08, 23.006], [0.794, 1.295, 18.964], [0.817, 3.052, 20.842], [0.675, 8.254, 19.07], [1.979, 1.339, 22.528], [4.703, 8.328, 22.723], [6.504, 3.285, 17.378], [7.193, 6.586, 24.484], [8.791, 1.15, 18.913], [0.574, 6.585, 23.013], [5.822, 6.581, 23.011], [3.238, 4.828, 24.118], [9.962, 10.018, 19.277], [1.255, 8.242, 15.44], [1.142, 3.411, 16.986], [2.601, 5.357, 18.097], [0.118, 2.334, 15.757], [5.03, 10.31, 16.993], [7.057, 9.842, 15.308], [0.251, 4.814, 19.099], [9.274, 2.589, 16.955], [6.625, 7.402, 13.868], [6.084, 1.23, 18.926], [8.516, 10.006, 20.761], [9.869, 8.315, 15.882], [1.967, 9.337, 16.852], [8.119, 7.029, 12.775], [6.05, 9.181, 13.94], [6.874, 5.078, 17.053], [2.538, 9.968, 13.806], [6.428, 0.818, 16.318], [6.741, 10.217, 12.63], [2.586, 4.726, 15.386], [8.165, 5.185, 18.466], [4.39, 6.399, 16.122], [0.796, 10.107, 20.887], [8.617, 8.421, 18.803], [9.528, 7.367, 13.99], [3.158, 8.669, 18.105]]}, "structure_after_r2SCAN": {"cell_angstrom": [10.5, 10.5, 30.0], "elements": "Si O O Si O O O O O O O O O O Si O O O O Si O Si O Si O O O Si O O Si O Si Si O O O O O Si O O Si Si Si Si Si O O O O O O Si Si O O O Si Si Si Si O O O O O O Si Si O O O O Hf O O Hf Hf O O Hf O O O O O Hf Hf O O Hf Hf O O Hf O O O O O Hf O O O Hf Hf Hf O O Hf O O O Hf O O O O O O O O Hf O Hf Hf Hf Hf O O O O O O O O Hf Hf Hf Hf O O O Te O O O O O O O Te Ga Te Ga Te Te Te O O O O O O O O", "tags": "10011111001101001000000010101101100110010001010000011001001111001111100122122122222111111222112121112121222112121222112211221121211122121222111111111111111111111111111", "positions_angstrom": [[4.895, 6.081, 9.849], [6.033, 1.217, 6.496], [3.886, 8.082, 8.812], [2.612, 5.39, 11.89], [4.76, 1.452, 14.717], [9.308, 3.255, 13.946], [9.843, 8.021, 10.644], [6.737, 2.784, 13.695], [4.447, 2.524, 8.223], [1.002, 2.716, 5.459], [2.249, 3.813, 11.954], [7.289, 1.332, 10.574], [8.086, 0.843, 8.182], [1.62, 7.756, 9.959], [3.244, 1.565, 8.752], [6.092, 9.52, 8.028], [1.209, 6.222, 11.854], [9.304, 9.105, 8.231], [6.905, 5.936, 6.225], [1.547, 9.244, 6.063], [5.449, 5.414, 8.475], [9.769, 4.477, 8.692], [0.288, 3.91, 7.592], [2.596, 6.413, 6.186], [7.717, 9.265, 10.379], [10.462, 9.365, 5.784], [9.711, 0.389, 10.076], [6.982, 0.121, 7.198], [3.467, 5.995, 13.104], [4.477, 2.542, 12.355], [2.14, 1.703, 6.074], [4.652, 4.197, 14.464], [3.549, 5.425, 14.649], [4.805, 9.402, 8.999], [7.857, 9.764, 6.13], [9.096, 3.086, 9.364], [5.89, 6.905, 10.654], [8.753, 5.523, 8.002], [1.642, 5.239, 5.588], [2.955, 2.35, 11.844], [5.622, 3.816, 6.324], [9.032, 7.354, 6.167], [8.516, 5.862, 6.438], [8.581, 1.522, 9.578], [4.952, 2.414, 6.672], [1.854, 4.285, 16.459], [9.152, 8.893, 6.596], [4.192, 6.049, 6.167], [2.104, 0.169, 5.522], [2.278, 7.878, 5.481], [9.487, 4.816, 5.577], [2.877, 1.909, 10.274], [1.933, 0.001, 15.281], [5.515, 5.344, 6.839], [2.284, 7.912, 8.563], [5.261, 9.85, 10.476], [2.138, 6.531, 7.741], [2.01, 1.713, 7.71], [9.218, 9.316, 9.831], [7.827, 3.957, 13.925], [0.443, 6.817, 10.574], [5.13, 2.76, 13.845], [3.814, 0.082, 8.59], [1.738, 9.137, 7.667], [10.471, 5.475, 9.778], [3.879, 9.313, 13.412], [3.503, 5.561, 10.457], [2.204, 1.245, 12.773], [6.709, 10.35, 11.063], [0.465, 4.179, 6.002], [3.65, 2.209, 5.725], [7.622, 4.949, 12.631], [6.204, 10.078, 24.078], [0.957, 3.067, 24.096], [6.374, 8.259, 20.003], [0.957, 10.071, 24.084], [3.4, 6.564, 24.145], [1.2, 8.308, 20.058], [4.829, 3.067, 22.604], [8.644, 3.071, 24.142], [6.204, 3.074, 24.072], [-0.416, 10.072, 22.612], [8.646, 6.574, 24.136], [2.355, 6.632, 19.752], [7.586, 3.155, 20.097], [7.596, 6.509, 20.154], [4.685, 5.091, 18.485], [3.948, 2.898, 18.521], [6.227, 4.918, 20.041], [0.956, 6.574, 24.094], [3.4, 3.062, 24.14], [-0.414, 3.073, 22.621], [1.056, 4.899, 19.93], [7.584, 4.736, 15.295], [8.969, 4.822, 22.326], [3.842, 10.054, 18.752], [0.993, 8.319, 22.132], [4.832, 8.16, 18.56], [5.076, 10.029, 20.436], [2.332, 3.346, 19.764], [6.241, 8.321, 22.127], [9.032, 2.938, 18.736], [8.967, 8.323, 22.32], [-0.155, 6.584, 20.491], [0.996, 4.824, 22.139], [7.499, 8.322, 23.709], [2.248, 1.314, 23.717], [6.54, 1.283, 20.059], [2.681, 1.244, 18.523], [6.242, 4.829, 22.123], [1.254, 1.368, 19.97], [3.4, 10.064, 24.142], [9.083, 6.785, 16.609], [8.646, 10.072, 24.135], [7.496, 1.322, 23.706], [6.24, 1.322, 22.12], [3.026, 3.268, 16.78], [5.142, 6.566, 20.577], [8.968, 1.325, 22.322], [3.713, 1.315, 22.321], [2.349, 9.954, 20.183], [-0.645, 9.844, 16.713], [3.718, 4.818, 22.329], [2.248, 8.314, 23.718], [5.061, 3.114, 20.382], [3.476, 6.726, 18.006], [7.496, 4.822, 23.709], [9.003, 6.662, 18.713], [4.83, 10.068, 22.61], [-0.118, 1.344, 18.519], [-0.132, 3.037, 20.45], [-0.186, 8.263, 18.638], [0.992, 1.326, 22.132], [3.716, 8.316, 22.327], [5.735, 3.209, 17.02], [6.206, 6.573, 24.088], [7.871, 1.168, 18.539], [-0.413, 6.572, 22.617], [4.835, 6.568, 22.615], [2.252, 4.815, 23.722], [9.041, 10.02, 18.853], [0.574, 8.115, 15.189], [0.386, 3.569, 16.396], [1.838, 5.409, 17.626], [-0.525, 2.227, 15.459], [4.304, 10.206, 16.7], [6.462, 9.672, 15.267], [-0.529, 4.803, 18.666], [8.58, 2.519, 16.571], [6.277, 7.357, 13.573], [5.172, 1.215, 18.564], [7.595, 10.0, 20.353], [9.182, 8.219, 15.45], [1.154, 9.269, 16.564], [7.696, 6.858, 12.45], [5.69, 9.118, 13.739], [6.236, 4.96, 16.687], [2.143, 9.934, 13.537], [5.788, 0.672, 16.209], [6.659, 10.204, 12.626], [2.071, 4.819, 14.927], [7.462, 4.948, 18.149], [3.882, 6.396, 15.89], [-0.158, 10.11, 20.46], [7.751, 8.393, 18.434], [9.107, 7.05, 13.664], [2.335, 8.635, 17.821]]}, "run_times": ["melt and quench of 2 cells with the learned potential PET-MAD, 64 runs (167 atoms): 2,304 to 5,700 s each on 4 vCPUs (AMD EPYC, Intel Xeon).", "r²SCAN relaxation, 128 runs (167 atoms): 124 to 1,288 s each on 16 vCPUs (AMD EPYC, Intel Xeon).", "HSE06 single point, 3 runs (167 atoms): 437 to 602 s each on 16 vCPUs (AMD EPYC)."]}